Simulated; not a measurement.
{"formula": "Sc6Al2N", "space_group": "Fm-3m", "property": "surface energy and work function", "of": {"face": "(1 1 0)", "termination": "half a plane of Sc, with Sc2Al2N at 1.54 Å beneath it as cut"}, "method": {"name": "r²SCAN on a slab", "program": "dft", "known_error": "In our r²SCAN tests on four faces of Fe and Ni, work functions were 0.25 to 1.0 eV too low, and Fe's mean surface energy matched measurement; other magnets' are untested."}, "notes": ["The slab was started in the crystal's magnetic order, and no other was tried at the face.", "The surface stress is rough: in our test on one face of a metal, it went from 0.8 to 1.9 N/m with the mesh and the thickness.", "The cut leaves half of one plane on each side, and a face that ends in a whole plane can have very different values.", "The cut breaks 21.6 Sc–Al (3.14 Å) and 21.6 Sc–Sc (3.19 Å) bonds per nm², for the two new faces together.", "The slab is bare and stoichiometric. A learned potential (PET-OMat) chose its cut and starting positions, from which r²SCAN relaxed it. A reconstruction may have been missed, and no other thickness was tried."], "caution": "The crystal's structure or ground state is in some doubt; see the notes after the results.", "structure": {"cell": {"a": 8.867}, "sites": [["Sc", "24e", 0.2454, 0, 0], ["Al", "8c", 0.25, 0.25, 0.25], ["N", "4a", 0, 0, 0]], "relaxed_in": "r²SCAN", "starting_structure": "a calculated one from the Alexandria database", "slab": {"atoms": 36, "thickness_A": 12.5, "surface_cell": {"a": 6.27, "b": 8.87, "gamma": 90.0}}}, "values": {"surface_energy_J_per_m2": 1.57, "work_function_eV": 3.38, "tensile_surface_stress_averaged_over_directions_N_per_m": 0.9, "outer_atoms_move_out_from_slab_middle_A": {"Sc": -0.08}}, "ground_state": {"method": "r²SCAN", "program": "dft", "energy_above_hull_meV_per_atom": 50, "magnetic_order": "ferromagnetic", "kind_of_order_is_decided_in_this_method": false}, "notes_on_the_results": {"notes": ["Another cut of this face gives 1.63 J/m², as the mean of its two sides.", "The remaining notes are on the crystal's structure and ground state.", "The magnetic order is undecided, since the lowest states are too close to rank with confidence. DFT often gives a metal weak moments that the real one lacks, so this one's may not be real."]}, "run_times": {"this_property": ["The learned potential PET-OMat, first guess at the structure, which DFT may not use (9 atoms): 8 s on 4 vCPUs (AMD EPYC).", "The learned potential PET-OMat, screening and relaxations of candidate slabs, 3 runs (at most 96 atoms): from 18 s (1 face) to 62 s (7 faces) on 16 vCPUs, summing to 1.8 min.", "r²SCAN relaxation in a fixed cell (18 atoms, 36 k-points, spin-polarised, cell with vacuum, 4 steps): 28 s on 16 vCPUs (AMD EPYC).", "r²SCAN relaxation in a fixed cell (27 atoms, 36 k-points, spin-polarised, cell with vacuum, 5 steps): 3.3 min on 4 vCPUs (Intel Xeon 6975P-C).", "r²SCAN single point (18 atoms, 81 k-points, spin-polarised, cell with vacuum): 41 s on 4 vCPUs (AMD EPYC 9R45).", "r²SCAN single point, 3 runs (36 atoms, 63 k-points, spin-polarised, cell with vacuum): 2.2 to 8.4 min each on 16 vCPUs, summing to 14 min.", "r²SCAN single point, 5 runs (9 atoms, spin-polarised): from 95 s (1,215 k-points) to 6.4 min (1,323 k-points) on 4 vCPUs, summing to 17 min.", "r²SCAN single point (27 atoms, 81 k-points, spin-polarised, cell with vacuum): 5 s on one H100 GPU.", "r²SCAN single point (9 atoms, 1,323 k-points, spin-polarised): 1.8 min on 16 vCPUs (AMD EPYC).", "r²SCAN relaxation in a fixed cell, 2 runs (36 atoms, 30 k-points, spin-polarised, cell with vacuum): 91 s (5 steps) and 4.3 min (4 steps) on 16 vCPUs (Intel Xeon).", "Together these used 7.9 vCPU-hours and 5 s of an H100.", "These runs were for 4 cuts of its faces together."]}}